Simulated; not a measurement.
{"reaction": "Ru(dmae)2 → Ru(dmae) + dmae", "what": "Loss of dmae from bis(2-dimethylaminoethoxo)ruthenium as a radical, in the gas", "ligands": {"dmae": "2-dimethylaminoethoxo"}, "about": "Each species is calculated as one uncharged molecule in vacuum, in its lowest form found, whatever its form in a real solid, liquid or vapour. Molecules are chosen to fill series, and some have never been made.", "series": ["Loss of dmae from M(dmae)2 as a radical, in the gas", "Loss of X from RuX2 as a radical, in the gas"], "method": {"program": "The DFT code, in Gaussian basis sets, with all electrons and scalar relativity (X2C).", "structures": "Shapes, conformers and spins were searched with the learned potential OrbMol-v2. The lowest few of each spin were then relaxed in PBE0-D3(BJ), which also gave the harmonic vibrations. That used x2c-TZVPPall on C and H, and the energies' basis on other atoms.", "energies": "Single points on those structures, each with a search for lower electronic states, in x2c-TZVPPall (quadruple zeta from K on) with added diffuse functions, and with no counterpoise correction. Open shells are unrestricted, and so is a singlet where that lowers it. Each species has the spin that is lowest in ωB97M-V, which is the main method. ωB97M(2) is a double hybrid. Its second-order term can fail badly for a partly filled d shell, above all in the first row.", "thermal_terms": "An ideal gas at 1 bar, of rigid rotors with PBE0-D3(BJ)'s unscaled harmonic vibrations. The entropy of modes under about 100 cm⁻¹ is damped by Grimme's formula. Only one conformer counts, so entropies and free energies of floppy molecules are rough. All the methods share these terms, and the spin–orbit shift.", "charges_and_bond_orders": "Intrinsic charges and spin populations come from the DFT code's own form of intrinsic atomic orbitals, and bond orders are Wiberg–Mayer indices in similar orbitals.", "spin_orbit_coupling": "Its shift is that of self-consistent two-component PBE0, in a triple-zeta basis with spin–orbit core potentials on heavy atoms. A light degenerate radical has its first-order lowering instead, and a free F, Cl or Br atom has its hydride's shift plus that lowering (an atom's from the DFT code's built-in PBE atom)."}, "check_against_measurements": "This reaction counts as unchecked, as the check had too few cases like it. On 30 measured transition metals' bond enthalpies (nearly all to F, Cl or methyl, and none of them to Zr or Hf), ωB97M-V is off by a mean of 18 kJ/mol (4.8%), and passes the marks that were set beforehand.", "check_of_the_search": "Of 139 random reactions that were searched again, with 2.5 times the effort and other random starts, 0 of 263 species and 2 of 32 saddles came out over 4 kJ/mol lower. The largest fall in a barrier was 41 kJ/mol (13%). The reaction enthalpies moved by a mean of 0.1 kJ/mol (0.04%). That leaves out 1 whose repeat hadn't ended.", "doubts": ["Some of these results are doubtful; see the notes after them."], "products_less_reactants": {"enthalpy_at_298_K_kJ_per_mol": {"ωB97M-V": 500.8, "PBE0-D3(BJ)": 483.6, "r²SCAN-D4": 472.4, "ωB97M(2)": 519.0}, "agreement": "The 4 values agree on its sign. They span 47 kJ/mol, or 9% of ωB97M-V's.", "its_parts_kJ_per_mol": {"ωB97M-V electronic energy": 513.3, "spin–orbit shift": -0.4, "PBE0-D3(BJ) zero-point energy": -14.2, "heating to 298 K": 2.1}, "PBE0-D3(BJ)_entropy_at_298_K_J_per_mol_K": 224, "ωB97M-V_Gibbs_energy_at_1_bar_kJ_per_mol": {"298 K": 434, "500 K": 387, "700 K": 341}, "D3(BJ)_dispersion's_part_of_PBE0's_value_kJ_per_mol": 24.1}, "the_broken_bond_in_PBE0-D3(BJ)": {"ligand": "dmae", "binds": "by 2 of its 2 possible donor atoms", "distances_Å": {"Ru–O": 1.97, "Ru–N": 2.128}, "sum_of_those_bonds'_orders": 0.98, "ligand's_intrinsic_charge_e": -0.37, "ligand's_Bader_charge_e": -0.52, "electronic_energy_to_part_the_unrelaxed_fragments_kJ_per_mol": 540, "their_relaxation_afterwards_kJ_per_mol": {"the rest": -8, "the ligand": -35}}, "ceilings_on_the_rate": {"method": "A rough ceiling, as no path was searched: the equilibrium constant, times the rate at which the two products would rejoin if every collision of hard spheres 5 Å across did so, and at most kT/h. A barrier to rejoining, a change of spin or the need to line up makes the real rate lower, perhaps by powers of ten. It's the forward rate alone, in the high-pressure limit, so a small molecule at a reactor's pressure can be far slower, and a surface far faster. The rates aren't checked against measurements, and an error of 10 kJ/mol changes one 8-fold at 300 °C. The methods share their entropies, whose error can be tenfold too, and isn't in the spread.", "200 °C": {"log10_of_the_rate_per_s": {"ωB97M-V": -33.8, "PBE0-D3(BJ)": -31.9, "r²SCAN-D4": -30.6, "ωB97M(2)": -35.8}, "spread_across_methods_in_powers_of_ten": 5.1, "in_ωB97M-V": {"set_by": "the products' parting", "ΔH_kJ_per_mol": 499, "log10_of_the_prefactor_of_exp(−ΔH/RT)_per_s": 21.4}}, "300 °C": {"log10_of_the_rate_per_s": {"ωB97M-V": -24.1, "PBE0-D3(BJ)": -22.6, "r²SCAN-D4": -21.5, "ωB97M(2)": -25.8}, "spread_across_methods_in_powers_of_ten": 4.3, "in_ωB97M-V": {"set_by": "the products' parting", "ΔH_kJ_per_mol": 498, "log10_of_the_prefactor_of_exp(−ΔH/RT)_per_s": 21.3}}, "400 °C": {"log10_of_the_rate_per_s": {"ωB97M-V": -17.3, "PBE0-D3(BJ)": -16.0, "r²SCAN-D4": -15.1, "ωB97M(2)": -18.8}, "spread_across_methods_in_powers_of_ten": 3.6, "in_ωB97M-V": {"set_by": "the products' parting", "ΔH_kJ_per_mol": 497, "log10_of_the_prefactor_of_exp(−ΔH/RT)_per_s": 21.2}}}, "species": [{"species": "Ru(dmae)2", "name": "bis(2-dimethylaminoethoxo)ruthenium", "formula": "C8H20N2O2Ru", "spin": "triplet", "⟨S²⟩_in_ωB97M-V": 2.006, "spins_tried": ["singlet", "triplet", "quintet"], "electronic_energies_of_other_low_spins_over_this_one_kJ_per_mol": {"broken-symmetry singlet (a mixture of spins, with ⟨S²⟩ = 0.57 in ωB97M-V)": {"ωB97M-V": 8.8, "PBE0-D3(BJ)": 10.8, "r²SCAN-D4": 3.0, "ωB97M(2)": -0.8}}, "starts_relaxed": {"by the learned potential": 74, "by DFT, until clearly higher": 5}, "in_PBE0-D3(BJ)": {"bonds_to_the_centre": [{"ligand": "dmae", "count": 2, "binds": "by 2 of its 2 possible donor atoms", "distances_Å": {"Ru–O": 1.97, "Ru–N": 2.128}, "sum_of_those_bonds'_orders": 0.98, "ligand's_intrinsic_charge_e": -0.37}], "angles_degrees": {"N–Ru–N": [179], "N–Ru–O": [83, 97], "O–Ru–O": [177]}, "centre's_charge_e": {"intrinsic": 0.74, "Bader": 1.03}, "centre's_intrinsic_spin_population": 1.8, "dipole_moment_D": 0.05, "highest_filled_level_eV": -4.5, "orbital_gap_eV": 3.33, "zero_point_energy_kJ_per_mol": 763.1, "entropy_at_298_K_J_per_mol_K": 511, "strongest_harmonic_infrared_bands_[cm⁻¹,km/mol]": [[529, 174], [1124, 303], [2934, 217], [3002, 188], [3009, 360]], "atoms_Å": "Ru 0.000 0.000 0.000; O 1.583 0.399 1.102; C 2.434 -0.681 1.285; C 2.403 -1.579 0.062; N 0.999 -1.853 -0.315; C 0.898 -2.276 -1.711; C 0.410 -2.882 0.544; H 2.159 -1.261 2.183; H 3.471 -0.351 1.445; H 2.851 -1.041 -0.776; H 2.955 -2.518 0.209; H -0.154 -2.384 -1.970; H 1.423 -3.226 -1.874; H 1.336 -1.511 -2.351; H 0.490 -2.582 1.587; H -0.644 -2.991 0.289; H 0.920 -3.845 0.406; O -1.634 -0.442 -1.007; C -2.648 0.497 -0.885; C -2.053 1.883 -0.713; N -1.006 1.846 0.331; C -1.593 1.854 1.672; C -0.089 2.977 0.200; H -3.295 0.506 -1.775; H -3.309 0.265 -0.032; H -1.557 2.165 -1.644; H -2.810 2.644 -0.477; H -2.128 2.794 1.859; H -0.795 1.740 2.405; H -2.287 1.022 1.776; H 0.712 2.866 0.930; H 0.349 2.973 -0.797; H -0.611 3.930 0.360"}}, {"species": "Ru(dmae)", "name": "(2-dimethylaminoethoxo)ruthenium", "formula": "C4H10NORu", "spin": "doublet", "⟨S²⟩_in_ωB97M-V": 0.771, "spins_tried": ["doublet", "quartet", "sextet"], "electronic_energies_of_other_low_spins_over_this_one_kJ_per_mol": {"quartet": {"ωB97M-V": 10.7, "PBE0-D3(BJ)": 5.5, "r²SCAN-D4": 12.1, "ωB97M(2)": 24.8}, "sextet": {"ωB97M-V": 68.8, "PBE0-D3(BJ)": 38.9, "r²SCAN-D4": 36.5, "ωB97M(2)": 58.2}}, "starts_relaxed": {"by the learned potential": 78, "by DFT, until clearly higher": 3}, "in_PBE0-D3(BJ)": {"bonds_to_the_centre": [{"ligand": "dmae", "count": 1, "binds": "by 2 of its 2 possible donor atoms", "distances_Å": {"Ru–O": 1.897, "Ru–N": 2.07}, "sum_of_those_bonds'_orders": 1.4, "ligand's_intrinsic_charge_e": -0.2}], "angles_degrees": {"N–Ru–O": [86]}, "centre's_charge_e": {"intrinsic": 0.2, "Bader": 0.41}, "centre's_intrinsic_spin_population": 0.94, "dipole_moment_D": 4.23, "highest_filled_level_eV": -3.99, "orbital_gap_eV": 2.82, "zero_point_energy_kJ_per_mol": 380.6, "entropy_at_298_K_J_per_mol_K": 380, "strongest_harmonic_infrared_bands_[cm⁻¹,km/mol]": [[1105, 95], [2968, 69], [2992, 113], [3004, 131], [3018, 80]], "atoms_Å": "Ru 0.000 0.000 0.000; O -1.007 1.337 0.893; C -0.786 2.620 0.396; C -0.419 2.541 -1.071; N 0.636 1.511 -1.264; C 1.941 2.042 -0.850; C 0.705 1.140 -2.678; H -1.694 3.229 0.499; H 0.005 3.133 0.966; H -0.081 3.505 -1.478; H -1.290 2.204 -1.633; H 2.213 2.909 -1.468; H 1.906 2.335 0.196; H 2.698 1.267 -0.966; H 1.476 0.381 -2.813; H 0.955 2.013 -3.297; H -0.254 0.733 -2.989"}}, {"species": "dmae", "name": "2-dimethylaminoethoxyl radical", "formula": "C4H10NO", "smiles": "CN(C)CC[O]", "spin": "doublet", "⟨S²⟩_in_ωB97M-V": 0.758}], "notes_on_the_results": {"doubts": ["In ωB97M-V the broken-symmetry singlet (a mixture of spins, with ⟨S²⟩ = 0.57 in ωB97M-V) of Ru(dmae)2 is only 9 kJ/mol higher, which is too little to be sure of its spin.", "In ωB97M-V the quartet of Ru(dmae) is only 11 kJ/mol higher, which is too little to be sure of its spin."]}, "run_times": ["search over shapes, conformers and spins, with the learned potential OrbMol-v2, 3 runs (16 to 33 atoms): 62 to 625 s each on 4 vCPUs (AMD EPYC).", "PBE0-D3(BJ) relaxations and vibrations, in the DFT code (33 atoms): 2,143 s on 16 vCPUs (AMD EPYC).", "single points in four functionals, with PBE0's charges and bond orders, in the DFT code, 2 runs (33 atoms): 569 to 732 s each on 16 vCPUs (AMD EPYC).", "PBE0-D3(BJ) relaxations and vibrations, in the DFT code (17 atoms): 965 s on 8 vCPUs (AMD EPYC).", "single points in four functionals, with PBE0's charges and bond orders, in the DFT code, 3 runs (17 atoms): 383 to 1,146 s each on 8 vCPUs (AMD EPYC, Intel Xeon).", "PBE0-D3(BJ) relaxations and vibrations, in the DFT code (16 atoms): 90 s on 4 vCPUs (AMD EPYC).", "single points in four functionals, with PBE0's charges and bond orders, in the DFT code (16 atoms): 119 s on 4 vCPUs (AMD EPYC).", "PBE0 single points without and with spin–orbit coupling, in the DFT code (33 atoms): 220 s on 16 vCPUs (AMD EPYC).", "PBE0 single points without and with spin–orbit coupling, in the DFT code, 2 runs (16 to 17 atoms): 62 to 232 s each on 4 vCPUs (AMD EPYC).", "PBE0-D3(BJ) single points of the two unrelaxed fragments, in the DFT code (17 atoms): 30 s on 8 vCPUs (AMD EPYC)."]}